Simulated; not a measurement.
{"formula": "In4SnSe8", "space_group": "R3m", "property": "second-order optical susceptibility", "method": {"name": "r²SCAN perturbation theory to third order, for the electrons at low frequency with the ions held, on the structure from r²SCAN+rVV10", "program": "The DFT code, with our own scripts for the figures over directions", "known_error": "The error of these figures isn't known, since our tests against measurement counted no such run."}, "notes": ["The response has local fields but no excitons, and keeps r²SCAN's own gap, which is about 0.2 eV on its k-mesh, though a mesh can miss the band edges.", "Where a cation has a lone pair, as Pb, Bi and Sn can, r²SCAN can greatly overstate the polar distortion, as it did in PbTiO₃ and Sn₂P₂S₆.", "The values leave out spin–orbit coupling."], "caution": "Some of these results are doubtful; see the notes after them.", "values": {"powder_d_pm_per_V": null, "largest_d_with_pump_and_harmonic_polarised_alike_pm_per_V": null}, "structure": {"cell": {"a": 7.906, "c": 19.347}, "sites": [["In", "3a", 0, 0, 0], ["In", "9b", 0.152, 0.848, 0.4665], ["Sn", "3a", 0, 0, 0.6205], ["Se", "3a", 0, 0, 0.3804], ["Se", "3a", 0, 0, 0.8664], ["Se", "9b", 0.1546, 0.8454, 0.716], ["Se", "9b", 0.1677, 0.8323, 0.2166]], "relaxed_in": "r²SCAN+rVV10", "starting_structure": "a calculated one, made by putting other elements into a structure from the Materials Project or the Crystallography Open Database and relaxing it with the learned potential PET-OMat"}, "ground_state": {"method": "r²SCAN+rVV10", "program": "dft", "energy_above_hull_meV_per_atom": 12, "magnetic_order": "none"}, "notes_on_the_results": {"notes": ["This run failed a check, so its figures are only in these notes, as calculated, and aren't given as values. In r²SCAN+rVV10 the gap is only 0.13 eV, under our limit of 0.3 eV, below which a response of third order may be far off. In r²SCAN+rVV10 the least direct gap is only 0.23 eV, under our limit of 0.7 eV, below which a response of third order depends strongly on the gap, and may not be converged.", "d = χ⁽²⁾/2 in pm/V, with x along a and z along c: d₃₃ = −692, d₂₂ = −165, d₃₁ = +13.6, and symmetry gives the rest.", "Kurtz and Perry's root mean square over orientations, as for a powder, is 312 pm/V. With the pump and its harmonic polarised alike, d reaches 692 pm/V, along c.", "The electrons' refractive index at low frequency is 2.959 for light polarised across c and 3.004 along it. Miller's ratio, the powder's d over the cube of the mean susceptibility of 7.85, is 0.646 pm/V. The run bounds its own numerical error at 2.55 pm/V in an entry of d.", "The remaining notes are on the crystal's structure and ground state.", "In r²SCAN+rVV10, a gap as narrow as this crystal's is often half the real one, or less."]}, "run_times": {"this_property": ["r²SCAN DFPT Raman tensors and χ⁽²⁾ with their ground state (13 atoms, 3×3×3 k-mesh, 6×6×6 k-mesh for the density and further k-points of its own for the field's response): 30 min on 16 vCPUs (Intel Xeon)."]}}